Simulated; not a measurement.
{"formula": "PrFe2Ge2", "space_group": "I4/mmm", "property": "magnetic ground state among collinear orders", "method": {"name": "r²SCAN", "program": "our DFT code", "known_error": "On metals of V to Ni other than oxides and halides in our tests, it told rightly whether a magnet has a net moment or is an antiferromagnet in 82 of 96, made strong magnets' net moments 14% too large on average, and gave moments to 13 of 22 that have no magnetic order. Its competing phases and elements may have used one too. Put on one zero, their energies agreed within 0.13 meV per atom in nine of ten, but about one magnetic run in fifty ended in another state."}, "notes": ["The moments are spins alone, and a site's is that within a sphere whose radius is about 0.4 of its atom's shortest bond.", "Moments that are too large can reverse the polarisation's sign, as they do in iron.", "Pr is calculated as trivalent, with its 4f electrons held in the core, so their moment and levels are left out. Its PAW file is pslibrary's, regenerated with an added f projector that was set by agreement with VASP.", "r²SCAN puts the magnetic metals Cr, Fe and Co too low in energy beside many of their compounds, so one that has been made can seem unstable, most of all where that element is among its competing phases.", "In our tests r²SCAN made most magnetic metals' net moments too large, a few by over half. A weak moment can be several times too large, and even a large one may not be real."], "caution": "Some of these results are doubtful; see the notes after them.", "values": {"magnetic_order_without_4f_moments": "ferromagnetic", "kind_of_order_is_decided_in_this_method": true, "net_moment_without_4f_moments_μB_per_formula_unit": 5.39, "magnetisation_without_4f_moments_T": 0.71, "site_moments_without_4f_moments_μB": {"Fe": 2.84, "Ge": -0.06}, "spin_polarisation_at_fermi_level_percent_without_4f_moments": -35, "list_of_orders": [{"order": "parallel spins", "energy_meV_per_magnetic_atom": 0}, {"order": "spins opposed in none of the Fe–Fe pairs at 2.85 Å and half at 5.48 Å", "energy_meV_per_magnetic_atom": 10.0}, {"order": "spins opposed in none of the Fe–Fe pairs at 2.85 Å and all at 5.48 Å", "energy_meV_per_magnetic_atom": 21}, {"order": "spins opposed in half of the Fe–Fe pairs at 2.85 Å and all at 5.48 Å", "energy_meV_per_magnetic_atom": 92}, {"order": "spins opposed in all of the Fe–Fe pairs at 2.85 Å and none at 5.48 Å", "energy_meV_per_magnetic_atom": 155}]}, "structure": {"cell": {"a": 4.034, "c": 10.953}, "sites": [["Pr", "2a", 0, 0, 0], ["Fe", "4d", 0, 0.5, 0.25], ["Ge", "4e", 0, 0, 0.381]], "relaxed_in": "r²SCAN", "starting_structure": "a measured one from the Crystallography Open Database"}, "measured": ["The measured magnetic order of its Pr atoms is antiferromagnetic, with k = (0, 0, 1/2), by neutron diffraction, at low temperature (quoted by Szytuła, Materials Science-Poland, 2007). The calculation holds the 4f electrons of Pr in the core, and so leaves out their moments.", "A real order can be non-collinear, or repeat over a longer distance than any of the few arrangements that are calculated."], "ground_state": {"method": "r²SCAN", "program": "our DFT code", "energy_above_hull_meV_per_atom": 19}, "notes_on_the_results": {"notes": ["By their coarse meshes of k-points, the list's energies can be several meV off.", "The polarisation is averaged over about 0.1 eV, and is negative since it favours the minority spin.", "This is the lowest state found from ten collinear starts. The list's distances and energies, per Fe, are from rougher runs with fewer k-points, on the structure relaxed from parallel spins. With the two compared states relaxed and with the full k-points, the best other state of short period lies 19.9 meV per Fe higher. An order that turns over less often, as with two layers up and two down, lies closer to parallel spins, at +9.9 meV per Fe with the full k-points, but isn't counted as the best other state. The list leaves out further states, from +103 up."]}}